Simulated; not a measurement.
{"formula": "Fe3AlSi2", "space_group": "P4/mmm", "property": "surface energy and work function", "of": {"face": "(1 0 0)", "termination": "half a plane of Fe, with AlSi2 at 1.38 Å beneath it as cut"}, "method": {"name": "r²SCAN on a slab", "program": "dft", "known_error": "In our r²SCAN tests, work functions were 0.2 eV too low on average and up to 0.7 (37 faces of 16 crystals), and five elements' mean surface energies within 21% of measurement; compounds' are untested."}, "notes": ["The slab has no spin, so any moment that Fe would take up at the face is left out.", "The surface stress is rough: in our test on one face of a metal, it went from 0.8 to 1.9 N/m with the mesh and the thickness.", "The cut leaves half of one plane on each side, and a face that ends in a whole plane can have very different values.", "The cut breaks 34.9 Fe–Si (2.33 to 2.39 Å), 17.4 Fe–Al (2.46 Å), 17.4 Fe–Fe (2.66 to 2.76 Å) and 4.4 Al–Al (2.76 Å) bonds per nm², for the two new faces together.", "The slab is bare and stoichiometric. A learned potential (PET-OMat) chose its cut and starting positions, from which r²SCAN relaxed it. A reconstruction may have been missed, and no other thickness was tried.", "The remaining notes are on the crystal's structure and ground state.", "r²SCAN puts the magnetic metals Cr, Fe and Co too low in energy beside many of their compounds, so one that has been made can seem unstable, most of all where that element is among its competing phases."], "structure": {"cell": {"a": 2.758, "c": 8.311}, "sites": [["Fe", "1a", 0, 0, 0], ["Fe", "2g", 0, 0, 0.32], ["Al", "1d", 0.5, 0.5, 0.5], ["Si", "2h", 0.5, 0.5, 0.1671]], "relaxed_in": "r²SCAN", "starting_structure": "a calculated one from the Open Quantum Materials Database", "slab": {"atoms": 60, "thickness_A": 13.8, "surface_cell": {"a": 2.76, "b": 16.62, "gamma": 90.0}}}, "values": {"surface_energy_J_per_m2": 3.42, "work_function_eV": 4.02, "tensile_surface_stress_averaged_over_directions_N_per_m": 1.1, "outer_atoms_move_out_from_slab_middle_A": {"Fe": {"least": -0.17, "greatest": -0.06}}}, "ground_state": {"method": "r²SCAN", "program": "dft", "energy_above_hull_meV_per_atom": 18, "magnetic_order": "none"}, "notes_on_the_results": {"notes": ["Another cut of this face gives 3.47 J/m², as the mean of its two sides.", "Another cut of this face gives 3.12 J/m²."]}, "run_times": {"this_property": ["The learned potential PET-OMat, first guess at the structure, which DFT may not use (6 atoms): 10 s on 4 vCPUs (AMD EPYC).", "The learned potential PET-OMat, screening and relaxations of candidate slabs, 4 runs (at most 112 atoms): from 27 s (1 face) to 5.3 min (14 faces) on 16 vCPUs, summing to 7.5 min.", "r²SCAN relaxation in a fixed cell, 6 runs (cell with vacuum): from 20 s (12 atoms, 196 k-points, 5 steps) to 2.1 min (60 atoms, 42 k-points, 8 steps) on 16 vCPUs, summing to 6.1 min.", "r²SCAN single point, 8 runs: from 9 s (12 atoms, 1,568 k-points) to 1.9 min (60 atoms, 80 k-points, cell with vacuum) on 16 vCPUs (AMD EPYC), summing to 6.7 min.", "r²SCAN single point, 3 runs: from 15 s (6 atoms, 3,200 k-points) to 30 s (12 atoms, 400 k-points, cell with vacuum) on 4 vCPUs (AMD EPYC), summing to 68 s.", "r²SCAN single point (6 atoms, 3,400 k-points): 41 s on 4 vCPUs (Intel Xeon 6975P-C).", "Together these used 5.5 vCPU-hours.", "These runs were for 6 cuts of its faces together."]}}